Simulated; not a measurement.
{"formula": "Fr2CuVS4", "space_group": "Fddd", "property": "electric field gradients and quadrupole couplings", "method": {"name": "r²SCAN+rVV10", "program": "dft", "known_error": "In our tests on 74 crystals, 83 quadrupole couplings of various elements lay typically 10% from the measured ones, and within 25% four times in five, though small ones can be far off."}, "notes": ["The gradients are for atoms at rest. Vzz is the tensor's principal value of largest size. A coupling is the size of eQVzz/h, for the isotope's tabulated quadrupole moment Q (Stone, IAEA, INDC(NDS)-0833, 2021).", "We haven't compared a gradient at Fr with measurement, so the known error doesn't cover it.", "The values leave out spin–orbit coupling.", "The remaining notes are on the crystal's structure and ground state.", "Nearly all the compounds of Fr from which the hull is built are copies of like elements' compounds, so a missing competing phase is likelier than usual.", "r²SCAN+rVV10 puts Cu's and Ag's filled d levels too high, so such a compound's gap is typically 0.6 to 1.1 eV too narrow, and can close."], "caution": "Some of these results are doubtful; see the notes after them.", "structure": {"origin_choice": 2, "cell": {"a": 5.434, "b": 14.225, "c": 24.41}, "sites": [["Fr", "16g", 0.125, 0.125, 0.3008], ["Cu", "8a", 0.125, 0.125, 0.125], ["V", "8b", 0.125, 0.125, 0.625], ["S", "32h", 0.1074, 0.2864, 0.8246]], "relaxed_in": "r²SCAN+rVV10", "starting_structure": "a guess, made by putting other elements into another crystal's structure, with its cell estimated from like compounds, by learned potentials and a fit to DFT's volumes"}, "values": {"sites": {"Fr": {"Vzz_1e21_V_per_m2": -13.1, "asymmetry": 0.66}, "Cu": {"Vzz_1e21_V_per_m2": -1.43, "asymmetry": 0.0, "Vzz_axis": "along a", "isotope": "63Cu", "quadrupole_coupling_size_MHz": 7.61, "highest_NQR_line_MHz": 3.81}, "V": {"Vzz_1e21_V_per_m2": -1.19, "asymmetry": 0.82, "isotope": "51V", "quadrupole_coupling_size_MHz": 1.49, "highest_NQR_line_MHz": 0.297}, "S": {"Vzz_1e21_V_per_m2": -3.39, "asymmetry": 0.82, "isotope": "33S", "quadrupole_coupling_size_MHz": 5.69, "highest_NQR_line_MHz": 3.15}}}, "ground_state": {"method": "r²SCAN+rVV10", "program": "dft", "energy_above_hull_meV_per_atom": 0, "magnetic_order": "none"}, "notes_on_the_results": {"notes": ["By Löwdin's projections, Cu's d orbitals hold 9.68 electrons, and dxy + dx²−y² − (dxz + dyz)/2 − dz² is +0.03, with z along the axis of Vzz. These counts move charge from anions to cations, so they compare only between sites with like neighbours, and to about 0.03 electron. A positive imbalance makes Vzz more positive, but uneven p orbitals, which aren't counted, often outweigh it.", "Where the asymmetry is near 1, Vzz's sign and axis say little."]}, "run_times": {"this_property": ["r²SCAN+rVV10 single point with electric field gradients (16 atoms, 80 k-points): 2.0 min on 4 vCPUs (Intel Xeon).", "r²SCAN+rVV10 single point (16 atoms, 80 k-points): 2.1 min on 4 vCPUs (Intel Xeon).", "Together these used 17 vCPU-minutes."]}}